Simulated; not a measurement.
{"formula": "KAuSe", "space_group": "Cmcm", "property": "Seebeck coefficient against doping and temperature", "of": {"carriers": "holes"}, "method": {"name": "Boltzmann equation at a constant relaxation time, on r²SCAN's bands with spin–orbit coupling and without rVV10", "program": "The DFT code and BoltzTraP2 26.3.1", "known_error": "In our only tests with gaps over 1 eV in r²SCAN, on three oxides and TiCoSb, whose gaps reach 2.2 eV, it fell short of all 14 measured coefficients, typically by a third."}, "notes": ["BoltzTraP2 interpolated the bands from 238 k-points that symmetry leaves distinct, and misses further points near the edges by about 1 meV.", "Each mass is that of one parabolic band with as many holes and the same conductivity or Seebeck coefficient.", "The values without an axis are for grains of all orientations side by side.", "While one sign of carrier conducts, the coefficient depends on how the relaxation time changes with energy, and not on its length. The second set of values has scattering in proportion to the density of states, which in doped crystals missed measurements by more, nearly always falling short, and sometimes had the wrong sign.", "Doping only moves the Fermi level in the static crystal's bands, which is crude at 10²¹ per cm³. Phonon drag and polarons are left out, and whether the crystal can be so doped or so heated isn't calculated.", "The remaining notes are on the crystal's structure and ground state.", "The gap in r²SCAN+rVV10 is typically 20 to 30% too narrow, by our tests.", "With spin–orbit coupling a gap in r²SCAN+rVV10 is usually too narrow, so it needn't be nearer the real one than the gap without."], "caution": "Some of these results are doubtful; see the notes after them.", "values": {"net_doping_per_cm3": [1e+18, 1e+19, 1e+20, 1e+21], "seebeck_coefficient_microvolt_per_K": {"300 K": [496, 302, 137, 74], "600 K": [635, 438, 255, 123], "900 K": [718, 520, 328, 160]}, "seebeck_coefficient_with_scattering_by_density_of_states_microvolt_per_K": {"300 K": [428, 234, 67, -10], "600 K": [532, 335, 147, 20], "900 K": [609, 411, 218, 70]}, "seebeck_coefficient_by_axis_microvolt_per_K": {"a": {"300 K": [486, 291, 119, 24], "600 K": [590, 393, 204, 55], "900 K": [653, 455, 261, 85]}, "b": {"300 K": [500, 306, 150, 94], "600 K": [659, 462, 279, 123], "900 K": [720, 522, 327, 139]}, "c": {"300 K": [501, 306, 143, 80], "600 K": [648, 451, 268, 137], "900 K": [736, 538, 345, 178]}}, "conductivity_over_relaxation_time_1e18_per_ohm_m_s": {"300 K": [0.03, 0.3, 2.7, 16], "600 K": [0.021, 0.21, 2.0, 14], "900 K": [0.016, 0.16, 1.5, 12]}, "conductivity_over_relaxation_time_by_axis_1e18_per_ohm_m_s": {"a": {"300 K": [0.027, 0.27, 2.3, 7.5], "600 K": [0.016, 0.15, 1.3, 6.0], "900 K": [0.0088, 0.088, 0.81, 4.6]}, "b": {"300 K": [0.011, 0.11, 0.94, 8.5], "600 K": [0.0086, 0.085, 0.82, 7.0], "900 K": [0.0067, 0.067, 0.66, 5.5]}, "c": {"300 K": [0.053, 0.53, 4.8, 31], "600 K": [0.04, 0.4, 3.7, 28], "900 K": [0.031, 0.31, 3.1, 26]}}, "fermi_level_below_the_valence_band_top_eV": {"300 K": [-0.08, -0.02, 0.06, 0.2], "600 K": [-0.24, -0.12, 0.0, 0.17], "900 K": [-0.44, -0.26, -0.08, 0.13]}, "conductivity_mass_in_electron_masses": {"300 K": [0.93, 0.94, 1.1, 1.8], "600 K": [1.3, 1.3, 1.4, 2.0], "900 K": [1.8, 1.8, 1.9, 2.3]}, "seebeck_mass_in_electron_masses": {"300 K": [1.0, 1.0, 1.2, 2.5], "600 K": [1.5, 1.5, 1.6, 2.3], "900 K": [1.9, 1.9, 2.0, 2.2]}, "highest_power_factor_over_relaxation_time_1e10_W_per_m_K2_s": {"300 K": 8.5, "600 K": 21, "900 K": 31}, "doping_at_that_power_factor_per_cm3": {"300 K": 9e+20, "600 K": 9e+20, "900 K": 1e+21}, "seebeck_coefficient_at_that_power_factor_microvolt_per_K": {"300 K": 76, "600 K": 128, "900 K": 160}, "with_a_coefficient_of_at_least_100_microvolt_per_K": {"highest_power_factor_over_relaxation_time_1e10_W_per_m_K2_s": {"300 K": 5.9}, "doping_at_that_power_factor_per_cm3": {"300 K": 3e+20}, "seebeck_coefficient_at_that_power_factor_microvolt_per_K": {"300 K": 100}}, "gap_of_these_bands_eV": 2.11}, "structure": {"cell": {"a": 6.413, "b": 8.099, "c": 6.593}, "sites": [["K", "4c", 0, 0.3641, 0.25], ["Au", "4a", 0, 0, 0], ["Se", "4c", 0, 0.7785, 0.25]], "relaxed_in": "r²SCAN+rVV10", "starting_structure": "a measured one from the Crystallography Open Database"}, "ground_state": {"method": "r²SCAN+rVV10", "program": "dft", "energy_above_hull_meV_per_atom": 0, "magnetic_order": "none"}, "notes_on_the_results": {"notes": ["The bands have a gap of 2.11 eV, against a gap of 2.23 eV without spin–orbit coupling.", "Within 0.3 eV of their top, the valence bands have maxima at the zone-boundary point k = (0, 1, 0) (one valley) and at the zone-boundary point k = (0.5, 0.5, 0) (2 valleys, 0.17 eV lower). Here k is in the reciprocal axes of the conventional cell. Valleys with a barrier of under 15 meV between them count as one.", "The highest power factor is sought among the dopings of 10¹⁷ to 10²¹ per cm³ that give the coefficient the carriers' own sign, and leave the Fermi level within 0.5 eV of the gap. At 900 K it is still rising at one of those limits. At 300 K its coefficient is under 100 μV/K in size, so the carriers' own conduction of heat would leave a poor thermoelectric."]}, "run_times": {"this_property": ["r²SCAN single point, 2 runs (6 atoms): 7 s (60 k-points) and 9 s (216 k-points) on 4 vCPUs (AMD EPYC).", "r²SCAN single point with band energies, 3 runs (6 atoms, 60 k-points): from 7 s (bands at 16 k-points) to 11 s (bands at 76 k-points) on 4 vCPUs (AMD EPYC), summing to 26 s.", "r²SCAN+SOC single point with band energies, 3 runs (6 atoms, 60 k-points): from 10 s (bands at 50 k-points) to 23 s (bands at 154 k-points) on 16 vCPUs (AMD EPYC), summing to 46 s.", "BoltzTraP2, band interpolation and Boltzmann transport (6 atoms, 5 bands, 238 irreducible k-points): 4 s on 4 vCPUs (AMD EPYC).", "BoltzTraP2, band interpolation and search for valleys (6 atoms, 5 bands, 238 irreducible k-points): 2 s on 4 vCPUs (Intel Xeon).", "Together these used 15 vCPU-minutes."]}}